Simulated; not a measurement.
{"formula": "Ag7PS6", "space_group": "P2_13", "property": "electric field gradients and quadrupole couplings", "method": {"name": "r²SCAN", "program": "dft", "known_error": "In our tests on 74 crystals, 83 quadrupole couplings of various elements lay typically 10% from the measured ones, and within 25% four times in five, though small ones can be far off."}, "notes": ["The gradients are for atoms at rest. Vzz is the tensor's principal value of largest size. A coupling is the size of eQVzz/h, for the isotope's tabulated quadrupole moment Q (Stone, IAEA, INDC(NDS)-0833, 2021). A site's number counts its element's sites in the structure's order.", "The remaining notes are on the crystal's structure and ground state.", "r²SCAN puts Cu's and Ag's filled d levels too high, so such a compound's gap is typically 0.6 to 1.1 eV too narrow, and can close."], "values": {"sites": {"Ag1": {"Vzz_1e21_V_per_m2": -16.5, "asymmetry": 0.0}, "Ag2": {"Vzz_1e21_V_per_m2": -8.26, "asymmetry": 0.65}, "Ag3": {"Vzz_1e21_V_per_m2": 8.4, "asymmetry": 0.47}, "P": {"Vzz_1e21_V_per_m2": 0.6, "asymmetry": 0.0}, "S1": {"Vzz_1e21_V_per_m2": 2.22, "asymmetry": 0.0, "Vzz_axis": "along ⟨111⟩ (towards a neighbouring Ag)", "isotope": "33S", "quadrupole_coupling_size_MHz": 3.72, "highest_NQR_line_MHz": 1.86}, "S2": {"Vzz_1e21_V_per_m2": 17.0, "asymmetry": 0.0, "Vzz_axis": "along ⟨111⟩ (towards a neighbouring P)", "isotope": "33S", "quadrupole_coupling_size_MHz": 28.5, "highest_NQR_line_MHz": 14.3}, "S3": {"Vzz_1e21_V_per_m2": 1.2, "asymmetry": 0.0, "Vzz_axis": "along ⟨111⟩ (towards a neighbouring Ag)", "isotope": "33S", "quadrupole_coupling_size_MHz": 2.01, "highest_NQR_line_MHz": 1.01}, "S4": {"Vzz_1e21_V_per_m2": 17.4, "asymmetry": 0.16, "Vzz_axis": "along ⟨111⟩ (towards a neighbouring P)", "isotope": "33S", "quadrupole_coupling_size_MHz": 29.2, "highest_NQR_line_MHz": 14.7}}}, "structure": {"cell": {"a": 10.433}, "sites": [["Ag", "4a", 0.0983, 0.0983, 0.0983], ["Ag", "12b", 0.016, 0.3499, 0.3226], ["Ag", "12b", 0.0265, 0.762, 0.7608], ["P", "4a", 0.4982, 0.4982, 0.4982], ["S", "4a", 0.2317, 0.2317, 0.2317], ["S", "4a", 0.6132, 0.6132, 0.6132], ["S", "4a", 0.9655, 0.9655, 0.9655], ["S", "12b", 0.1065, 0.6219, 0.1153]], "relaxed_in": "r²SCAN", "starting_structure": "a calculated one from the Materials Project"}, "ground_state": {"method": "r²SCAN", "program": "dft", "energy_above_hull_meV_per_atom": 0, "magnetic_order": "none"}, "notes_on_the_results": {"notes": ["By Löwdin's projections, S1's p orbital along the axis of Vzz holds 1.62 electrons, and the two across it 1.69 each on average; S2's p orbital along the axis of Vzz holds 1.21 electrons, and the two across it 1.74 each on average; S4's p orbital along the axis of Vzz holds 1.20 electrons, and the two across it 1.75 each on average. These counts move charge from anions to cations, so they compare only between sites with like neighbours, and to about 0.03 electron. In our tests such counts followed large changes of a gradient, but not always those of about 10%."]}, "run_times": {"this_property": ["r²SCAN single point with electric field gradients (56 atoms, 32 k-points): 29 s on 16 vCPUs (AMD EPYC).", "r²SCAN single point (56 atoms, 32 k-points): 50 s on 16 vCPUs (AMD EPYC).", "Together these used 21 vCPU-minutes."]}}